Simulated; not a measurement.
{"formula": "MnCr2O4", "space_group": "Fd-3m", "property": "electric field gradients and quadrupole couplings", "method": {"name": "r²SCAN+U (U = 1.7 eV on Mn and 1 eV on Cr)", "program": "dft", "known_error": "In our tests on 74 crystals, none a known magnet or with a U, 83 quadrupole couplings lay typically 10% from the measured ones, but small ones can be far off, and in four salts with nearly degenerate d orbitals Fe's Mössbauer splittings were mostly 1.6 to 3 times too large."}, "notes": ["The gradients are for atoms at rest. Vzz is the tensor's principal value of largest size. A coupling is the size of eQVzz/h, for the isotope's tabulated quadrupole moment Q (Stone, IAEA, INDC(NDS)-0833, 2021).", "The gradients are those of the magnetic state, whose order, uneven filling of the orbitals or slight distortion can give a site a gradient or an asymmetry that the structure's symmetry forbids. Where it makes a site's atoms differ, the largest is given. An NQR line leaves out the hyperfine field of that order, which would split it.", "The remaining notes are on the crystal's structure and ground state.", "In our tests on oxides, the gap in r²SCAN with a U missed measured ones by 0.5 eV on average, and was about as often too wide as too narrow.", "r²SCAN+U can choose the wrong magnetic order, or give one to a crystal that really has none."], "caution": "The crystal's structure or ground state is in some doubt; see the notes after the results.", "values": {"sites": {"Mn": {"Vzz_1e21_V_per_m2": 0.0}, "Cr": {"Vzz_1e21_V_per_m2": -2.07, "asymmetry": 0.0, "isotope": "53Cr", "quadrupole_coupling_size_MHz": 7.52, "highest_NQR_line_MHz": 3.76}, "O": {"Vzz_1e21_V_per_m2": -0.163, "asymmetry": 0.0, "Vzz_axis": "along ⟨111⟩ (towards a neighbouring Mn)", "isotope": "17O", "quadrupole_coupling_size_MHz": 0.101, "highest_NQR_line_MHz": 0.03}}}, "structure": {"origin_choice": 2, "cell": {"a": 8.45}, "sites": [["Mn", "8a", 0.125, 0.125, 0.125], ["Cr", "16d", 0.5, 0.5, 0.5], ["O", "32e", 0.2641, 0.2641, 0.2641]], "relaxed_in": "r²SCAN+U (U = 1.7 eV on Mn and 1 eV on Cr)", "starting_structure": "a measured one from the Crystallography Open Database"}, "ground_state": {"method": "r²SCAN+U", "program": "dft", "energy_above_hull_meV_per_atom": 0, "magnetic_order": "ferrimagnetic"}, "notes_on_the_results": {"notes": ["By Löwdin's projections, O's p orbital along the axis of Vzz holds 1.72 electrons, and the two across it 1.71 each on average. These counts move charge from anions to cations, so they compare only between sites with like neighbours, and to about 0.03 electron. So small an imbalance says little about the gradient.", "The remaining notes are on the crystal's structure and ground state.", "The lowest calculated mixture of competing phases rests on the fitted energy of Cr, with which that metal's compounds are usually off by 0.1 eV for each of its atoms, and seldom by over 0.3. Alloys and other metal-rich compounds of Cr are left out in r²SCAN+U, and one of them might lower the mixture."]}, "run_times": {"this_property": ["r²SCAN+U single point with electric field gradients (14 atoms, 7×7×7 k-mesh, spin-polarised): 26 s on 4 vCPUs (AMD EPYC).", "r²SCAN+U single point (14 atoms, 7×7×7 k-mesh, spin-polarised): 15 s on 4 vCPUs (AMD EPYC).", "Together these used 2.7 vCPU-minutes."]}}